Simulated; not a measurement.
{"formula": "ZrMo2O8", "space_group": "C2/m", "property": "surface energy and band edges", "of": {"face": "(0 0 1)", "termination": "O, with Mo at 1.69 Å beneath it as cut"}, "method": {"name": "r²SCAN+rVV10 on a slab, with HSE06 for the band edges that are marked so", "program": "dft", "known_error": "In our tests on ten faces, ionisation energies were on average 0.4 eV off in HSE06 and 0.8 in r²SCAN, and up to 1.1 and 1.7 too low (MgO), and seven faces' affinities 0.3 and 0.4 eV off on average, and up to 0.9 and 1.2; the surface energy is untested."}, "notes": ["The cut isn't flat, but goes round some atoms.", "The cut breaks no bond between nearest neighbours.", "The slab is bare and stoichiometric. A learned potential (PET-OMat) chose its cut and starting positions, from which r²SCAN+rVV10 relaxed it, with its middle held. A reconstruction may have been missed.", "The remaining notes are on the crystal's structure and ground state.", "In a wide-gap oxide of Ti, V, Nb, Ta, Mo or W, the gap in r²SCAN+rVV10 is typically 0 to 15% below the measured edge of absorption, by our tests."], "caution": "The crystal's structure or ground state is in some doubt; see the notes after the results.", "structure": {"cell": {"a": 9.713, "b": 6.024, "c": 5.384, "beta": 94.35}, "sites": [["Zr", "2a", 0, 0, 0], ["Mo", "4i", 0.3452, 0, 0.3171], ["O", "4i", 0.1612, 0, 0.2839], ["O", "4i", 0.3882, 0, 0.6324], ["O", "8j", 0.107, 0.2446, 0.8243]], "relaxed_in": "r²SCAN+rVV10", "starting_structure": "a calculated one from the Materials Project", "slab": {"atoms": 33, "thickness_A": 16.1, "surface_cell": {"a": 5.71, "b": 5.71, "gamma": 63.6}}}, "values": {"surface_energy_J_per_m2": 0.29, "ionisation_energy_eV": 9.05, "electron_affinity_eV": 5.74, "ionisation_energy_hse06_eV": 9.79, "electron_affinity_hse06_eV": 5.5, "gap_at_face_eV": 3.31, "tensile_surface_stress_averaged_over_directions_N_per_m": 0.0, "outer_atoms_move_out_from_slab_middle_A": {"O": -0.03}}, "ground_state": {"method": "r²SCAN+rVV10", "program": "dft", "energy_above_hull_meV_per_atom": 26, "magnetic_order": "none"}, "notes_on_the_results": {"notes": ["The remaining notes are on the crystal's structure and ground state.", "The crystal's relaxation moved far from the starting structure.", "The crystal lies 26 meV per atom above another structure of this formula, a measured one (COD 1540280) in space group C2/c."]}, "run_times": {"this_property": ["The learned potential PET-OMat, first guess at the structure, which DFT may not use (11 atoms): 12 s on 4 vCPUs (AMD EPYC).", "The learned potential PET-OMat, screening and relaxations of candidate slabs (at most 128 atoms, 13 faces): 5.6 min on 16 vCPUs (AMD EPYC).", "r²SCAN+rVV10 relaxation in a fixed cell, 2 runs (9 k-points, cell with vacuum, 7 steps): 58 s (22 atoms) and 62 s (33 atoms) on 16 vCPUs (AMD EPYC).", "r²SCAN+rVV10 single point, 3 runs: from 6 s (11 atoms, 80 k-points) to 49 s (22 atoms, 9 k-points, cell with vacuum) on 4 vCPUs (AMD EPYC), summing to 88 s.", "r²SCAN+rVV10 single point (33 atoms, 16 k-points, cell with vacuum): 16 s on 16 vCPUs (AMD EPYC).", "r²SCAN+rVV10 single point with band energies (33 atoms, 16 k-points, bands at 24 k-points, cell with vacuum): 36 s on 16 vCPUs (AMD EPYC).", "r²SCAN+rVV10 single point with band energies, 2 runs (11 atoms, bands at 1 k-point): 5 s (36 k-points) and 10 s (50 k-points) on 4 vCPUs (AMD EPYC).", "HSE06 single point with band energies (11 atoms, 36 k-points, bands at 4 k-points): 41 s on 16 vCPUs (Intel Xeon).", "HSE06 single point (22 atoms, 9 k-points, cell with vacuum): 2.0 min on 16 vCPUs (AMD EPYC).", "Together these used 3.1 vCPU-hours."]}}